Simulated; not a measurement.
{"formula": "RbY(TeO3)2", "space_group": "Pnma", "property": "the gap in a hybrid that is tuned to an exact condition in this crystal", "method": {"name": "an optimally tuned hybrid, starting from the crystal as relaxed in r²SCAN", "program": "Our DFT code; Quantum ESPRESSO 7.5 and the patched development version 8.0dev_s227 for the tuning; Wannier90 4.0.3", "run_in": "an optimally tuned hybrid with spin–orbit coupling", "in_general": "It is a PBE-based variant of Wing et al.'s hybrid (arXiv:2012.03278). Exact exchange has a share 1/ε∞ at long range. At short range it is tuned until removing an electron from a valence Wannier function costs its level's depth. Elements beyond Ni bring spin–orbit coupling. On 16 simple solids' measured cells, ours missed measured gaps by 0.13 eV on average, 0.4 at worst, allowing for omitted zero-point motion. Quantum ESPRESSO gives the energies, Wannier90 the function, pydefect the images' term and our DFT code the bands. Our own scripts find the share and the function's level and spread, and take spin–orbit coupling and off-mesh edges from a simpler hybrid.", "caveats": ["With r²SCAN's permittivity in place of a hybrid's, this version's gaps lay 0.1 eV under the published method's on average in 16 solids, and 0.3 eV under at most."]}, "notes": ["The crystal as relaxed in r²SCAN was calculated, with no atom moved, in a hybrid based on PBE whose share of exact exchange changes smoothly with the distance between electrons, from one value to another, and is half-way at 1.3 Å. That distance, set by a range parameter of 0.2 per bohr, is held fixed. Quantum ESPRESSO and Wannier90 tuned the share, and our DFT code gave the bands.", "The share at short range was tuned on a Wannier function of the topmost isolated valence bands (12 per formula unit), the one whose mean level was highest in a first trial. Its centre is at O, and its spread is 2.77 Å²."], "values": {"band_gap_by_the_optimally_tuned_hybrid_in_eV": 5.3, "excess_of_the_least_direct_gap_over_the_band_gap_by_the_optimally_tuned_hybrid_in_eV": 0, "tuned_share_of_exact_exchange_at_short_range_in_%": 26.6, "spread_of_the_Wannier_function_that_it's_tuned_on_in_Å²": 2.77}, "structure": {"cell": {"a": 13.821, "b": 6.062, "c": 8.679}, "sites": [["Rb", "4c", 0.1338, 0.25, 0.0045], ["Y", "4c", 0.4073, 0.25, 0.7875], ["Te", "4c", 0.1954, 0.25, 0.506], ["Te", "4c", 0.4232, 0.25, 0.2165], ["O", "4c", 0.3273, 0.25, 0.5571], ["O", "4c", 0.4778, 0.25, 0.0203], ["O", "8d", 0.0081, 0.5143, 0.8003], ["O", "8d", 0.1985, 0.0131, 0.3691]], "relaxed_in": "r²SCAN", "starting_structure": "a measured one from the Crystallography Open Database"}, "notes_on_the_results": {"notes": ["At long range the share is 30.1%, the inverse of the electronic permittivity, which by perturbation theory in r²SCAN is 3.32, the mean of the principal values 3.21, 3.22 and 3.52.", "In exact theory, taking an electron out of the highest filled level costs just that level's depth. A solid's bands are too spread out to show whether a hybrid obeys this, so it is asked of the function. In a cell of 80 atoms, with 0.53 eV added for the hole's periodic images, taking the electron out cost 0.15 eV more than the depth at a share of 22%, and 0.18 eV less than the depth at a share of 32%. A straight line through those gives the tuned share, 26.6%. An error of a tenth in the images' term would move that by 1.6 points.", "Band gap in the tuned hybrid, with spin–orbit coupling: 5.30 eV, direct, at Γ. Without the coupling the band gap is the same. The change that the coupling makes was found on a coarser k-mesh."]}, "run_times": {"this_calculation": ["Our DFT code, r²SCAN DFPT permittivity and Born charges with their ground state (40 atoms, 12 k-points, further k-points of its own for the field's response): 29 s on 16 vCPUs (AMD EPYC).", "pydefect, image-charge correction: 3 s on 4 vCPUs (AMD EPYC).", "Our DFT code, PBE-based global hybrid single point with band energies (40 atoms, 8 k-points, bands at 4 k-points): 5.2 min on 32 vCPUs (Intel Xeon).", "Our DFT code, PBE-based global hybrid single point with band energies (40 atoms, 6 k-points, bands at 6 k-points): 3.2 min on 16 vCPUs (AMD EPYC).", "Our DFT code, range-separated hybrid single point (40 atoms, 8 k-points): 2.0 min on 32 vCPUs (Intel Xeon).", "Our DFT code, range-separated hybrid single point (40 atoms, 6 k-points): 2.8 min on 16 vCPUs (AMD EPYC).", "Our DFT code, r²SCAN+SOC single point with band energies (40 atoms, 12 k-points, with a search for the band edges over many further k-points): 24 s on 16 vCPUs (AMD EPYC).", "Our DFT code, PBE-based global hybrid+SOC single point (40 atoms, 6 k-points): 5.8 min on 32 vCPUs (AMD EPYC)."]}}